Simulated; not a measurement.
{"material": "amorphous Al₆₇Ba₃₃ oxide", "nominal_atomic_percent": {"Al": 28.69, "Ba": 14.13, "O": 57.17}, "how_its_cells_were_made": "The learned potential PET-MAD-S 1.6 cooled 6 melts of about 99 atoms (starting temperature 3600 to 4300 K) at 80 to 95 K/ps, with its pressure corrected to DFT's, to 45% of their starting temperature, and then to 300 K in a few ps. VASP, in r²SCAN+rVV10 without spin, then relaxed each glass's atoms and volume at 0 K. Springs kept the hot anions from pairing. So fast a quench leaves more disorder than a real glass has, and the composition may really crystallise or unmix.", "cell": "Number 5 of 6. One cell's values scatter about the glass's.", "atoms_in_the_cell": {"Al": 28, "Ba": 14, "O": 56}, "structure": {"method": "A learned potential's quench, last relaxed in r²SCAN+rVV10 by our DFT code.", "cubic_cell_side_angstrom": 11.469, "positions_angstrom": {"Al": [[5.3, 1.72, 10.57], [9.93, 10.98, 11.43], [1.27, 5.32, 1.08], [10.8, 7.48, 5.95], [9.88, 8.23, 1.04], [5.05, 9.78, 2.91], [3.57, 6.13, 7.3], [5.56, 7.61, 8.9], [10.76, 6.1, 3.73], [2.8, 0.62, 10.26], [6.1, 9.93, 7.06], [8.99, 1.55, 2.27], [1.17, 5.56, 6.79], [8.54, 4.15, 5.26], [8.34, 6.52, 10.24], [10.02, 1.51, 5.19], [9.99, 5.34, 7.9], [7.27, 11.33, 9.95], [6.13, 3.0, 2.0], [3.27, 10.84, 5.28], [4.41, 8.39, 5.47], [3.36, 2.85, 1.1], [7.49, 10.32, 1.38], [11.05, 3.49, 3.24], [4.89, 9.9, 11.19], [3.98, 1.29, 3.56], [0.6, 11.42, 9.56], [0.24, 10.56, 6.62]], "Ba": [[7.75, 5.84, 2.32], [0.91, 7.95, 9.98], [2.15, 3.89, 9.61], [7.17, 6.91, 6.01], [9.06, 9.64, 4.09], [6.73, 0.87, 5.21], [9.83, 3.24, 10.99], [9.11, 9.29, 8.14], [6.61, 4.16, 8.9], [1.67, 2.16, 6.49], [1.03, 0.55, 1.64], [4.4, 4.46, 4.39], [1.71, 8.51, 2.82], [4.56, 6.47, 0.55]], "O": [[9.56, 7.09, 4.76], [0.06, 4.49, 7.63], [9.16, 5.16, 9.41], [1.88, 6.97, 0.91], [7.85, 2.8, 1.83], [11.08, 9.16, 5.78], [10.85, 9.71, 0.78], [5.05, 2.37, 0.73], [3.73, 10.99, 3.38], [4.46, 0.09, 10.52], [1.82, 10.66, 10.64], [6.57, 10.67, 2.81], [4.43, 9.3, 1.32], [8.31, 8.79, 1.64], [4.5, 2.78, 9.49], [7.31, 7.3, 8.96], [2.45, 1.83, 0.01], [10.55, 2.38, 1.95], [4.72, 6.04, 8.64], [9.75, 4.56, 3.9], [2.72, 4.64, 6.67], [6.98, 4.71, 4.7], [9.17, 0.77, 3.81], [2.0, 6.75, 7.84], [0.31, 4.75, 11.22], [5.52, 2.09, 3.38], [9.63, 7.51, 10.93], [10.62, 7.28, 2.36], [11.02, 0.72, 10.79], [2.87, 9.04, 5.0], [5.34, 8.37, 3.94], [7.0, 1.58, 10.18], [2.84, 4.47, 0.84], [5.56, 4.65, 2.15], [7.54, 9.65, 6.1], [6.64, 10.78, 8.44], [5.31, 8.38, 7.32], [1.73, 1.18, 8.95], [4.87, 10.38, 5.92], [0.5, 4.93, 2.72], [8.89, 10.72, 10.1], [8.72, 5.0, 6.78], [10.52, 0.33, 6.34], [8.69, 2.5, 5.73], [4.32, 6.64, 5.8], [11.41, 2.43, 4.56], [4.78, 8.49, 10.18], [0.11, 10.24, 8.39], [8.81, 0.12, 1.21], [0.48, 6.28, 5.24], [7.19, 5.7, 11.27], [6.58, 10.43, 11.36], [10.48, 7.03, 7.61], [3.74, 1.25, 5.27], [2.85, 2.25, 2.66], [1.73, 11.17, 6.03]]}}, "density": {"method": "The volume that VASP's r²SCAN+rVV10 gave after the learned potential's quench.", "known_error": "It was 4% from the measured density (root mean square) in 45 oxide glasses and dense films.", "g_per_cm3": 3.93}, "thermal_conductivity": {"method": "Calculated by the harmonic theory of Allen and Feldman, in r²SCAN+rVV10 without spin, by our plane-wave PAW DFT code. That relaxed the cell's atoms again at its volume, to 0.003 eV/Å, and found its force constants by perturbation theory, at 500 eV and Γ. They were interpolated to 4×4×4 wavevectors, with the long-ranged forces of the Born charges. A mode's diffusivity sums its couplings to the others by the heat flux, and we gave that sum's delta function a Gaussian's standard deviation of 1.2 meV, which is four spacings of the lower half of the modes. The modes have Bose–Einstein statistics, and the structure is frozen at every temperature. Anharmonicity, the long free paths of sound waves, any electrons' heat and a film's interfaces are left out.", "known_error": "It usually reads low, and it failed its check on films. For about 55 bulk oxide glasses at room temperature, it gave a median 0.8 of the measured value, and 0.65 to 1.1 for eight in ten. About a quarter of those were measured as diffusivities, which we multiplied by our own heat capacities. For 19 oxide and nitride films the median was 0.8 too, but that range was 0.5 to 1.6, and it predicted the changes between one laboratory's films no better than assuming none. In–Zn and In–Ga–Zn oxides read 0.45 to 0.75, and no oxide of Hf or Zr could be checked. Other temperatures are nearly unchecked, and the cold values can be much lower still, as Si₃N₄'s was at 100 K.", "at_300_k_w_per_m_k": 0.669, "along_x_y_and_z_at_300_k_w_per_m_k": [0.687, 0.625, 0.695], "by_temperature_w_per_m_k": {"100 K": 0.334, "150 K": 0.462, "200 K": 0.554, "250 K": 0.62, "300 K": 0.669, "400 K": 0.731, "500 K": 0.768, "600 K": 0.79}}, "dielectric_response": {"method": "Perturbation theory in r²SCAN+rVV10 by our DFT code, on a shifted 2×2×2 mesh, with the ions' part from the harmonic modes at Γ. One soft mode can dominate that part in a cell.", "known_error": "These weren't themselves checked against measurements. In 356 oxide cells both constants were a median 2% above those of a method in VASP, whose static constant erred by about 25% against measured oxides. That one was 1.6 to 1.8 times too high for five of nine films with much La or Zr, and only 0.4 to 0.6 of the four highest measured constants, those of Nb₂O₅, SrTa₂O₆, LaLuO₃ and a bismuth borate.", "electronic_dielectric_constant": 2.88, "static_dielectric_constant": 12.6, "mean_born_charges_e": {"Al": 2.53, "Ba": 2.6, "O": -1.91}}, "run_times": ["r²SCAN+rVV10 relaxation, perturbation theory with a field and Allen–Feldman sums in our DFT code (98 atoms): 398 s on 16 vCPUs (AMD EPYC)."]}